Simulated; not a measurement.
{"formula": "MnTa2O6", "space_group": "P4_2/mnm", "property": "effective masses", "method": {"name": "r²SCAN+U without spin–orbit coupling or phonons, as the bare bands' conductivity masses, averaged over each edge's carriers at 300 K", "program": "The DFT code and BoltzTraP2 26.3.1"}, "notes": ["A carrier's mass is the harmonic mean over directions.", "The distance to the next band is the least at one k-point, among the states within 0.1 eV of the edge.", "The masses are averaged over magnetic domains.", "The moments are held in their order, which a real crystal may have lost at 300 K. Another order, even of nearly the same energy, can halve or double a heavy mass.", "These masses can depend strongly on the U, and with the same U two codes differed by a quarter in one of our tests. Real carriers in such a crystal may hop as small polarons, which are left out.", "The remaining notes are on the crystal's structure and ground state.", "In our tests on oxides of divalent Mn or Ni, the gap in r²SCAN with a U was mostly too narrow, by up to 1.8 eV.", "r²SCAN+U can choose the wrong magnetic order, or give one to a crystal that really has none."], "caution": "Some of these results are doubtful; see the notes after them.", "structure": {"cell": {"a": 4.78, "c": 9.316}, "sites": [["Mn", "2a", 0, 0, 0], ["Ta", "4e", 0, 0, 0.3324], ["O", "4f", 0.315, 0.315, 0], ["O", "8j", 0.2929, 0.2929, 0.3182]], "relaxed_in": "r²SCAN+U (U = 1.7 eV on Mn)", "starting_structure": "a guess, made by putting other elements into another crystal's structure, and relaxing or resizing it with learned potentials"}, "values": {"electron_mass_mₑ": 1.9, "electron_masses_by_direction_mₑ": {"in the ab plane": 3.4, "along c": 0.99}, "electron_density_of_states_mass_mₑ": 2.4, "effective_density_of_conduction_states_at_300_K_per_cm3": 9.5e+19, "distance_to_the_next_conduction_band_of_its_spin_eV": 0.05, "hole_mass_mₑ": 4.6, "hole_masses_by_direction_mₑ": {"in the ab plane": 4.3, "along c": 5.2}, "hole_density_of_states_mass_mₑ": 3.6, "effective_density_of_valence_states_at_300_K_per_cm3": 1.7e+20, "distance_to_the_next_valence_band_of_its_spin_eV": 0.06}, "ground_state": {"method": "r²SCAN+U", "program": "dft", "energy_above_hull_meV_per_atom": 10, "magnetic_order": "antiferromagnetic"}, "notes_on_the_results": {"notes": ["The magnetic cell is twice as large as the crystal's primitive cell. That folds the bands, so the next band can be the same one, brought from another wavevector.", "The remaining notes are on the crystal's structure and ground state.", "The crystal's relaxation began in space group P2_1/c with 18 atoms in the primitive cell, and ended within 0.03 Å of the higher symmetry of space group P4_2/mnm.", "The crystal lies 10 meV per atom above another structure of this formula, a measured one (COD 8103683) in space group Pbcn."], "on_the_method": {"known_error": "We have no test on magnets or on bands as narrow as its holes', whose masses depend strongly on the functional and the U, and whose real carriers often hop as small polarons."}}, "run_times": {"this_property": ["r²SCAN+U single point with band energies, 5 runs (36 atoms, 90 k-points, spin-polarised): from 43 s (bands at 28 k-points) to 5.4 min (bands at 320 k-points) on 16 vCPUs (AMD EPYC), summing to 17 min.", "BoltzTraP2, band interpolation and Boltzmann transport (36 atoms, 20 bands, 417 irreducible k-points): 6 s on 4 vCPUs (AMD EPYC).", "Together these used 4.6 vCPU-hours."]}}